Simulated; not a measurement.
{"formula": "Sr3AsN", "space_group": "C2/m", "property": "relaxed structure and formation energy", "method": {"name": "r²SCAN+rVV10", "program": "dft"}, "notes": ["A learned potential took the relaxation's first steps, and DFT finished it. No distortion of lower symmetry was looked for, except any that an order of spins or orbitals brings, so the crystal may be unstable against one.", "The hull is built from a list of measured and predicted phases of these elements, in the same method. Most of those were relaxed by a learned potential and then loosely by DFT, which in a few left the potential's cell as it was.", "A label such as Sr1 counts that element's sites, in the structure's order.", "The formation energy is relative to fcc Sr (ferromagnetic in r²SCAN+rVV10, unlike the real metal; the moments lower that metal by about 8 meV per Sr atom), grey As and N₂ molecules."], "caution": "Some of these results are doubtful; see the notes after them.", "values": {"formation_energy_eV_per_atom": -1.083, "energy_above_hull_meV_per_atom": 55, "cohesive_energy_eV_per_atom": 3.82, "band_gap_eV": 0.67, "gap_is_direct": true, "least_direct_gap_eV": 0.67, "density_g_per_cm3": 4.47, "volume_Å3_per_atom": 26.16, "magnetic_order": "none", "dimensions_of_bonding": 3, "is_polar": false, "nearest_neighbours_Å": {"Sr–N": 2.42, "Sr–As": 3.31}, "neighbours": {"Sr1": "2 N at 2.42 and 2.57 Å (78° apart), 3 As (1 at 3.31 and 2 at 3.49 Å) and 2 Sr at 3.34 Å", "Sr2": "2 N at 2.44 and 2.53 Å (79° apart), 2 Sr at 3.33 and 3.34 Å and 3 As (1 at 3.46, 1 at 3.47 and 1 at 3.50 Å) [1 more As at 4.08 Å]", "As": "9 Sr at 3.31 to 3.50 Å", "N1": "6 Sr (4 at 2.44 and 2 at 2.57 Å)", "N2": "6 Sr (2 at 2.42 and 4 at 2.53 Å)"}, "lowest_mixture_of_other_formulas": [{"formula": "Sr3As2", "space_group": "Pnma", "share_of_atoms": 0.5, "formation_energy_eV_per_atom": -1.357, "structure_is_by_analogy": true}, {"formula": "Sr2N", "space_group": "R-3m", "share_of_atoms": 0.3, "formation_energy_eV_per_atom": -0.724, "structure_is_from": "the Materials Project"}, {"formula": "SrN", "space_group": "C2/m", "share_of_atoms": 0.2, "formation_energy_eV_per_atom": -0.737, "structure_is_from": "the Materials Project"}], "energy_above_that_mixture_meV_per_atom": -41}, "structure": {"cell": {"a": 12.061, "b": 6.931, "c": 6.308, "beta": 97.14}, "sites": [["Sr", "4i", 0.1613, 0, 0.307], ["Sr", "8j", 0.0802, 0.2403, 0.7799], ["As", "4i", 0.3341, 0, 0.7576], ["N", "2a", 0, 0, 0], ["N", "2c", 0, 0, 0.5]], "relaxed_in": "r²SCAN+rVV10", "before_relaxation": {"source": "a calculated one from the Alexandria database", "space_group": "P-1", "cell": {"a": 6.426, "b": 7.046, "c": 7.075, "alpha": 60.17, "beta": 82.36, "gamma": 89.71}, "sites": [["Sr", "2i", 0.1826, 0.8261, 0.3215], ["Sr", "2i", 0.2843, 0.3181, 0.855], ["Sr", "2i", 0.2874, 0.8561, 0.8267], ["As", "2i", 0.2626, 0.3342, 0.3325], ["N", "1a", 0, 0, 0], ["N", "1d", 0.5, 0, 0]]}}, "notes_on_the_results": {"notes": ["With a gap as narrow as this crystal's, r²SCAN+rVV10 can put the wrong valley lowest, as it does in Ge.", "The crystal's relaxation began in space group P-1 with 10 atoms in the primitive cell, and ended within 0.03 Å of the higher symmetry of space group C2/m.", "Through its 3 As and 2 N, Sr1 shares faces with 2 Sr, edges with 6 Sr, and corners with 16 Sr (Sr–As/N–Sr 64 to 180°). Through its 3 As and 2 N, Sr2 shares faces with 3 Sr, edges with 5 Sr, and corners with 15 Sr (Sr–As/N–Sr 64 to 180°).", "The crystal lies 55 meV per atom above another structure of this formula, one built by analogy with a form of Ca₃AsN, in space group Pnma. That structure has a formation energy of −1.138 eV per atom and 26.0 Å³ per atom, and is listed with 20 atoms in its primitive cell. On its own mesh of k-points, that structure's gap is 1.1 eV in r²SCAN+rVV10.", "No moments survive from a start with parallel spins.", "The band gap is direct, at Γ.", "At its size, the gap in r²SCAN+rVV10 is typically 20 to 40% too narrow, by our tests, and can be under half the real one."], "on_the_method": {"known_error": "On compounds with a large volume per atom in our tests, it missed measured formation enthalpies by 0.06 eV per atom and volumes by 1.7% on average. Its competing phases and elements may have used any of our builds. Put on one zero, their energies agreed within 0.13 meV per atom in nine of ten, but about one magnetic run in fifty ended in another state."}}, "run_times": {"relaxation_and_ground_state": ["The learned potential PET-MAD, first guess at the structure, which DFT may not use (10 atoms): 10 s on 4 vCPUs (Intel Xeon).", "r²SCAN+rVV10 single point (10 atoms, 48 k-points, spin-polarised): 6 s on 16 vCPUs (AMD EPYC).", "r²SCAN+rVV10 relaxation, 2 runs (10 atoms): 11 s (150 k-points, 2 steps) and 12 s (72 k-points, 7 steps) on 16 vCPUs (AMD EPYC).", "r²SCAN+rVV10 single point with band energies, 2 runs (10 atoms, 120 k-points): 7 s (bands at 7 k-points) and 13 s (bands at 258 k-points) on 16 vCPUs.", "Together these used 14 vCPU-minutes."]}}